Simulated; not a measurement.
{"formula": "Sr3Co2WO9", "space_group": "C2/m", "property": "band gap", "method": {"name": "HSE06, without phonons or spin–orbit coupling, but for the values that name the coupling", "program": "dft", "known_error": "In our tests on 44 magnetic insulators of 3d metals, HSE06 missed the measured gap, mostly an edge of absorption, by 0.7 eV on average, and was usually too wide."}, "notes": ["The least direct gap is taken within one spin.", "HSE06's band edges were sought on its k-mesh, at points where the ground state's bands lie at or near their edges, and where its own levels pointed to a narrower gap. So a place that symmetry doesn't fix is usually taken from those bands, and is only rough.", "That is with the moments along c, and is only an estimate, since a magnet's band edges may be other states in the two methods.", "Coordinates of k are in the reciprocal axes of the conventional cell.", "The remaining notes are on the crystal's structure and ground state.", "r²SCAN+U can choose the wrong magnetic order, or give one to a crystal that really has none."], "structure": {"cell": {"a": 9.607, "b": 16.564, "c": 5.598, "beta": 125.48}, "sites": [["Sr", "4i", 0.2609, 0, 0.7614], ["Sr", "8j", 0.2439, 0.3396, 0.7434], ["Co", "2a", 0, 0, 0], ["Co", "2d", 0, 0.5, 0.5], ["Co", "4g", 0, 0.3391, 0], ["W", "4h", 0, 0.1683, 0.5], ["O", "4i", 0.2384, 0, 0.2005], ["O", "8j", 0.0176, 0.4159, 0.2684], ["O", "8j", 0.0226, 0.0872, 0.2832], ["O", "8j", 0.0227, 0.2493, 0.2798], ["O", "8j", 0.2425, 0.168, 0.7856]], "relaxed_in": "r²SCAN+U (U = 2.3 eV on Co and 3 eV on W)", "starting_structure": "a calculated one from the Materials Project"}, "values": {"band_gap_eV": 2.27, "gap_type": "between opposite spins", "valence_top_at": "near k = (0.67, 0, −0.17)", "conduction_bottom_at": "Γ", "least_direct_gap_eV": 2.58, "least_direct_gap_at": "Γ", "band_gap_with_spin_orbit_eV": 2.27, "sizes_of_the_largest_moments_within_atomic_spheres_μB": {"Co": 3.02, "O": 0.14}}, "ground_state": {"method": "r²SCAN+U", "program": "dft", "energy_above_hull_meV_per_atom": 16, "band_gap_eV": 1.1, "band_gap_with_spin_orbit_eV": 1.1, "magnetic_order": "ferrimagnetic", "kind_of_order_is_decided_in_this_method": false}, "notes_on_the_results": {"notes": ["The valence top is in the majority spin, and the conduction bottom in the other.", "Spin–orbit coupling doesn't change the gap in r²SCAN+U on this structure, and so is taken not to change HSE06's.", "The remaining notes are on the crystal's structure and ground state.", "The crystal's relaxation began in space group Immm with 30 atoms in the primitive cell, and didn't keep that symmetry."]}, "run_times": {"this_property": ["HSE06 single point with band energies (30 atoms, 36 k-points, bands at 8 k-points, spin-polarised): 1.7 min on 16 vCPUs (AMD EPYC)."]}}